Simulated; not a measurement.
{"fragment": "SiHI2", "formula": "SiHI2", "covered_by": "O*, 16 in the cell, or 12.9 a nm²", "face": "tetragonal WSi₂(112)", "about": "Part of a network of reactions for the thermal atomic layer deposition of WSi2 on itself. The slab was cut from the crystal at rev-vdW-DF2's lattice (a = 3.226, c = 7.858 Å), and is 8.4 Å thick, with its lowest 57% of atoms held and Si outermost. In rev-vdW-DF2 it had the lowest surface energy of 19 endings of 9 low-index faces that aren't polar, each in its smallest cell, at chemical potentials midway between those of the film's equilibria with its two neighbouring solids. In rev-vdW-DF2's tests of this slab with Cl, CO and an adatom, a finer k-mesh than the energies' moved an energy of adsorption by up to 0.005 eV (0.3%), a wider cell (where the site was the same) by 0.04 eV (2.4%), and more held layers by 0.09 eV (5.5%), where the percentages are of those energies' mean size. Its outer atoms shift off their symmetric places, in patterns that lie within 0.02 eV a cell of one another. The film is taken to be this form of the crystal, though it may grow in another, or be amorphous.", "method": "Plane-wave PAW DFT in our DFT code. rev-vdW-DF2 made the structures and vibrations, from starts that learned potentials proposed, and r²SCAN+rVV10, optB88-vdW and RPBE are single points on those structures. optB88-vdW is close kin to rev-vdW-DF2, so their agreement shows little. RPBE has no dispersion, so it binds large fragments too weakly, to the slab and to each other. A star marks what is adsorbed. Energies are electronic, with no zero-point energy unless they say so. PET-MAD ran with D3 dispersion. The slab is W24Si60, with its lowest 48 atoms held, in a cell of 1.24 nm² by 25 Å, with a dipole correction. Its k-mesh is 2×2 shifted for structures and 3×3 for energies, which are extrapolated from a Gaussian smearing of 0.2 eV. Each energy had a search for lower electronic states. rev-vdW-DF2's also tested for a magnet, and the other methods have spin only where it found one. In a bond or a structure the slab's atoms are marked (s) and the layer's (l), and z is from the slab's highest atom under the layer alone. Atoms count as bonded within 1.22 times the sum of their covalent radii plus 0.1 Å, and hollows of different stacking aren't told apart. Wavenumbers are with the slab held still, so by the reduced mass the stretch of a bond to one of its atoms is too low, by up to about half where that atom is much the lighter. The layer is held still too, so the stretch of a heavy atom's bond to one of its light atoms can be several times too low. The layer's copies are spectators, and whatever the equation names is added to them. Every structure has that same count, which stay whole on the slab but are arranged anew, and its energy is taken against the layer alone, as its own search arranged it, which needn't be the lowest way. What is added can squeeze the spectators into the rest of a small cell, which can cost more than on a wide face at this coverage. Only a metal atom that is added, bare or in a complex, may bond to spectators, and not if one of its ligands is their like. Any other bond to one counts as another species, and so as another step. Whether such a layer would form, or last at a process's temperature, isn't tested here.", "the_layer_alone_in_rev-vdW-DF2": {"copies_by_their_bonds": {"O to 2 Si": 12, "O to 2 Si and 1 W": 3, "O to 1 Si and 1 W": 1}, "copies_under_a_slab_atom": 3, "it_rebuilds_the_face": "It moves atoms of the slab by up to about 1.7 Å."}, "known_errors": ["Against 9 binding energies of H, O and small molecules on Ru, Rh and Ir, derived from measurements, the mean absolute error was 0.33 eV (29% of the mean size) in rev-vdW-DF2, 0.49 (43%) in r²SCAN+rVV10, 0.33 (29%) in optB88-vdW and 0.29 (25%) in RPBE. In rev-vdW-DF2, all of them were too strong. RPBE's error is mostly that of NH₃ and two alkanes, which it binds too weakly or not at all. In rev-vdW-DF2, 7 differences between them of over 0.2 eV (0.61 on average) were 25% off, and 100% had the right sign. So rev-vdW-DF2 missed our pass mark (0.2 eV and 25%, with differences under 50% off and 85% right in sign). Trends between faces are barely tested. No measured case had a halogen, a precursor or a large ligand, or was on Mo or a compound.", "That check is of clean faces. Among spectators only two values were checked, water's binding among O on Ru and CO's barrier to burning among O on Rh (with 0.44 of a layer, against the measured 0.5), and the mean absolute error was 0.18 eV (20% of the mean size) in rev-vdW-DF2, 0.33 (37%) in r²SCAN+rVV10, 0.18 (21%) in optB88-vdW and 0.27 (30%) in RPBE. These are too few for a pass.", "A lower arrangement may exist. A fragment that is no step's reactant has seldom had such a start.", "Of 161 random states and tops on covered faces, a search twice as long from another seed found one lower by over 0.1 eV for 29 (18%), by 1.12 eV at most, and only a higher one for 25. It found one for 1 of the 2 that had none.", "In 14 random cases with no spin in the narrower cells, VASP's r²SCAN+rVV10 gave the saddles' heights over their two ends within 0.008 eV of this program's on average (1.0% of their mean size), and 0.04 eV at worst."], "search": "The learned potential PET-MAD relaxed 124 starts, and then 64 changes to the lowest. Some were set aside, as it bonded to a spectator (35 starts); it broke up (8 starts); one of the slab's atoms left its site (5 starts); two spectators came within bonding distance (3 starts). Another learned potential relaxed the lowest again. DFT relaxed 4 of the proposed structures.", "reaction": "2 HI(g) + SiH4(g) → SiHI2* + 2.5 H2(g)", "its_energy_eV": {"covered": {"rev-vdW-DF2": -1.99, "r²SCAN+rVV10": -2.03, "optB88-vdW": -2.22, "RPBE": -0.77, "range": "1.45 eV, 83% of their mean size (0.23 eV without RPBE)", "signs": "agree"}, "clean": {"rev-vdW-DF2": -2.7, "r²SCAN+rVV10": -2.84, "optB88-vdW": -2.8, "RPBE": -1.79}}, "rise_from_the_clean_face_eV": {"rev-vdW-DF2": 0.72, "r²SCAN+rVV10": 0.81, "optB88-vdW": 0.58, "RPBE": 1.02, "range": "0.44 eV, 56% of their mean size (0.23 eV without RPBE)", "signs": "agree"}, "in_rev-vdW-DF2": {"bonded": "I to 1 Si; Si to 1 Si", "bonded_on_the_clean_face": "Si to 1 Si", "bonds_to_the_slab_Å": {"I1–Si(s)": [2.76], "Si2–Si(s)": [2.38]}, "own_bonds_Å": {"I1–Si2": 2.55, "Si2–H3": 1.49, "Si2–I4": 2.47}, "bader_charge_e": -0.1, "bader_charges_e": {"I1": -0.35, "Si2": 1.31, "H3": -0.6, "I4": -0.45}, "work_function_eV": {"the_layer_alone": 5.9, "with_it": 5.58}, "wavenumbers_cm-1": "13 34 47 67 87 102 253 329 353 637 674 2152", "to_the_nearest_spectators_Å": ["Si2–O(l) 2.89", "I1–O(l) 3.04", "Si2–O(l) 3.11"], "structure_Å": "I1 0.00 0.00 2.53; Si2 2.52 -0.20 2.23; H3 2.86 -1.41 3.03; I4 3.37 1.79 3.43; Si(s) -0.93 -0.11 -0.07; Si(s) 3.27 0.03 -0.02; O(l) 4.81 0.44 0.59; O(l) -2.43 0.02 0.70; O(l) 2.32 1.45 -0.40"}, "doubts": ["Some of these results are doubtful; see the notes after them."], "notes_on_the_results": {"doubts": ["SiHI2*, with the layer, moves an atom of the slab by about 1.69 Å, so it doesn't simply lie on the face as that was cut.", "In rev-vdW-DF2 2 of 5 starts of SiHI2* on the clean face didn't stay as they were. The lowest of those became SiI2* + H*, 0.41 eV below the given state, which may be short-lived."]}, "run_times": ["a search for a fragment's layers with the learned potential PET-MAD (113 atoms): 4,256 s on 16 vCPUs (AMD EPYC).", "anneals by molecular dynamics, and relaxations with a learned potential, and not DFT (100 atoms): 118 s on one shared H100.", "relaxations with a learned potential, and not DFT, 2 runs (100 to 104 atoms): 1 to 2 s each on one shared H100.", "rev-vdW-DF2 relaxation of a slab in our DFT code, 7 runs (100 to 104 atoms): 74 to 202 s each on 16 vCPUs (AMD EPYC, Intel Xeon).", "rev-vdW-DF2 single point on a slab in our DFT code, with a search for lower electronic states, 3 runs (100 to 104 atoms): 46 to 522 s each on 16 vCPUs (AMD EPYC, Intel Xeon).", "a search for a fragment's poses with the learned potential PET-MAD (88 atoms): 400 s on 16 vCPUs (Intel Xeon).", "a search for a fragment's poses among spectators with the learned potential PET-MAD (104 atoms): 893 s on 16 vCPUs (Intel Xeon).", "r²SCAN+rVV10 single point on a slab in our DFT code, with a search for lower electronic states, 2 runs (100 to 104 atoms): 146 to 147 s each on 16 vCPUs (AMD EPYC).", "optB88-vdW single point on a slab in our DFT code, with a search for lower electronic states, 2 runs (100 to 104 atoms): 60 to 67 s each on 16 vCPUs (AMD EPYC, Intel Xeon).", "RPBE single point on a slab in our DFT code, with a search for lower electronic states, 2 runs (100 to 104 atoms): 29 to 41 s each on 16 vCPUs (AMD EPYC).", "rev-vdW-DF2 force constants of an adsorbate by finite differences in our DFT code (104 atoms): 243 s on 16 vCPUs (AMD EPYC)."]}